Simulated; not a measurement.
{"formula": "CuInS2", "space_group": "I-42d", "property": "the electronic and static permittivities, Born charges and optical vibrations at Γ", "method": {"name": "the dielectric response, starting from the crystal as relaxed in PBE0", "program": "our DFT code", "as_run": ["Our DFT code calculated the response to a field and the vibrations at Γ by perturbation theory in PBE0, for the relaxed crystal. The force constants come from a coarser k-mesh than usual, and are corrected by the change that r²SCAN shows between the two."], "in_general": "Perturbation theory gives the electronic permittivity and, except in most magnets, the Born charges. Where it can't take the ground state's functional, another stands in. Harmonic vibrations give the ions' part. Against measurements, r²SCAN's electronic permittivity was typically 5% off (HSE06's 2%), at worst 31% high or 66% low, and the top frequency 3%. Across 120 crystals, r²SCAN's static permittivity was typically 4% off below 20, and 21% above. Our DFT code gives the electrons' response and force constants. A repeat uses VASP. Our own scripts take slopes where runs give only forces or Berry phases, impose symmetry and sum rules, find the modes, and apply Gonze and Lee's formulas."}, "notes": ["Our DFT code calculated the response to a field and the vibrations at Γ by perturbation theory in PBE0, for the relaxed crystal. The force constants come from a coarser k-mesh than usual, and are corrected by the change that r²SCAN shows between the two."], "caution": "Some of these results are doubtful; see the notes after them.", "values": {"electronic_permittivity": null, "static_permittivity": null, "refractive_index": null, "birefringence": null, "lowest_optical_vibration_at_Γ_in_cm⁻¹": null, "highest_vibration_at_Γ_without_the_longitudinal_shift_in_cm⁻¹": null, "highest_vibration_at_Γ_with_the_longitudinal_shift_in_cm⁻¹": null}, "structure": {"cell": {"a": 5.544, "c": 11.192}, "sites": [["Cu", "4a", 0, 0, 0], ["In", "4b", 0, 0, 0.5], ["S", "8d", 0.2293, 0.25, 0.125]], "relaxed_in": "PBE0", "starting_structure": "a measured one from the Crystallography Open Database"}, "notes_on_the_results": {"notes": ["This tool's values are printed only as calculated, and are too unsure to count as results. The response to a field didn't converge with the k-points of our usual mesh, nor with those of a finer one.", "Electronic permittivity ε∞, with the ions held: 6.37 in the plane of a and b and 6.32 along c, with a mean of 6.36. Well below the gap and above the vibrations, the mean gives a refractive index of 2.521, and the birefringence is 0.010, with the lower index for a field along c.", "Born charges in e, as means over directions: Cu +0.91, In +2.89, S −1.90 (principal values −2.57, −1.73 and −1.39).", "Static permittivity, with the ions free and the cell held: 8.95 in the plane of a and b and 9.70 along c, with a mean of 9.20. Of the 2.84 that the ions add to the mean, 0.87 comes from the vibration at 234 cm⁻¹ (kinetic energy 80% S and 13% Cu), 0.73 from that at 227 cm⁻¹ (75% S and 18% Cu) and 0.64 from that at 292 cm⁻¹ (79% S and 20% In). The lowest vibration that adds 0.1 or more is at 81 cm⁻¹ (55% Cu and 35% In), and adds 0.12. The polar vibrations' mean frequency, weighted by what each adds and taken over inverse squares, is 213 cm⁻¹.", "Optical vibrations at Γ, without the longitudinal shift, in cm⁻¹: 72* (×2), 81*, 90, 91* (×2), 135* (×2), 157, 227*, 234* (×2), 265, 291, 292* (×2), 322* (×2), 323, 325*, 330. Those marked * are infrared-active. The lowest one's kinetic energy is 66% Cu, 22% In and 12% S, and the highest one's 100% S. With the field that a long polar wave brings, the highest frequency in any direction is 352 cm⁻¹, and that vibration's kinetic energy is 84% S and 16% In."], "on_the_method": {"caveats": ["This tool's values are printed only as calculated, and are too unsure to count as results."]}}, "run_times": {"this_calculation": ["Our DFT code, PBE0 DFPT Γ-point phonons with their ground state (8 atoms, 32 k-points): 6.0 min on 16 vCPUs (AMD EPYC).", "Our DFT code, r²SCAN DFPT Γ-point phonons with their ground state (8 atoms, 32 k-points): 3.2 min on 4 vCPUs (Intel Xeon).", "Our DFT code, r²SCAN DFPT Γ-point phonons with their ground state (8 atoms, 245 k-points): 2.6 min on 16 vCPUs (AMD EPYC).", "Our DFT code, PBE0 single point (8 atoms, 75 k-points): 42 s on 16 vCPUs (Intel Xeon).", "Our DFT code, PBE0 DFPT permittivity and Born charges with their ground state, 2 runs (8 atoms): 4.3 min (75 k-points) and 41 min (245 k-points) on 32 vCPUs (AMD EPYC).", "Together these used 27 vCPU-hours."]}}